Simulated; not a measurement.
{"formula": "SrMgIn3", "space_group": "I-4m2", "property": "relaxed structure and formation energy", "method": {"name": "r²SCAN", "program": "dft", "known_error": "On alloys and other crystals with few anions or none in our tests, it missed measured formation enthalpies by 0.05 eV per atom and volumes by 1.5% on average."}, "notes": ["A learned potential took the relaxation's first steps, and DFT finished it. No distortion of lower symmetry was looked for, except any that an order of spins or orbitals brings, so the crystal may be unstable against one.", "The hull is built from a list of measured and predicted phases of these elements, in the same method. Most of those were relaxed by a learned potential and then loosely by DFT, which in a few left the potential's cell as it was.", "The states at the Fermi level are averaged over about 0.1 eV.", "A label such as In1 counts that element's sites, in the structure's order."], "caution": "Some of these results are doubtful; see the notes after them.", "values": {"formation_energy_eV_per_atom": -0.444, "energy_above_hull_meV_per_atom": 0, "cohesive_energy_eV_per_atom": 2.58, "band_gap_eV": 0.0, "states_at_fermi_level_per_eV_per_atom": 0.23, "unenhanced_sommerfeld_coefficient_mJ_per_K2_per_mol_of_atoms": 0.55, "density_g_per_cm3": 5.43, "volume_Å3_per_atom": 27.92, "magnetic_order": "none", "dimensions_of_bonding": 3, "is_polar": false, "nearest_neighbours_Å": {"In–In": 2.81, "Mg–In": 2.93, "Sr–In": 3.61}, "neighbours": {"Sr": "12 In (8 at 3.61 and 4 at 3.94 Å) and 4 Mg at 3.94 Å", "Mg": "8 In (4 at 2.93 and 4 at 3.32 Å) and 4 Sr at 3.94 Å [distorted cuboctahedron]", "In1": "4 In at 2.93 Å, 4 Mg at 3.32 Å and 4 Sr at 3.94 Å [distorted cuboctahedron]", "In2": "3 In (1 at 2.81 and 2 at 2.93 Å), 2 Mg at 2.93 Å and 4 Sr at 3.61 Å"}, "lowest_mixture_of_other_formulas": [{"formula": "SrIn2", "space_group": "P6_3/mmc", "share_of_atoms": 0.6, "formation_energy_eV_per_atom": -0.621, "structure_is_from": "the Materials Project"}, {"formula": "MgIn", "space_group": "P4/mmm", "share_of_atoms": 0.4, "formation_energy_eV_per_atom": -0.136, "structure_is_from": "the Materials Project"}], "energy_above_that_mixture_meV_per_atom": -17}, "structure": {"cell": {"a": 4.7, "c": 12.64}, "sites": [["Sr", "2a", 0, 0, 0], ["Mg", "2c", 0, 0.5, 0.25], ["In", "2d", 0, 0.5, 0.75], ["In", "4e", 0, 0, 0.389]], "relaxed_in": "r²SCAN", "before_relaxation": {"source": "a calculated one from the Materials Project", "space_group": "I-4m2", "cell": {"a": 4.706, "c": 12.626}, "sites": [["Sr", "2a", 0, 0, 0], ["Mg", "2c", 0, 0.5, 0.25], ["In", "2d", 0, 0.5, 0.75], ["In", "4e", 0, 0, 0.3889]]}}, "notes_on_the_results": {"notes": ["The formation energy is relative to fcc Sr (ferromagnetic in r²SCAN, unlike the real metal; the moments lower it by about 8 meV per atom), hcp Mg and tetragonal In.", "Learned potentials relaxed some other structures of this formula and put them higher, and DFT didn't calculate them, so one may still be lower. The nearest is in space group I4mm, and is estimated to lie about 55 meV per atom higher.", "The relaxed crystal is itself among the listed phases, one from the Materials Project, and the Materials Project or the COD lists a sample in its space group.", "No moments survive from a start with parallel spins."]}, "run_times": {"relaxation_and_ground_state": ["r²SCAN single point, 4 runs (5 atoms): from 3 s (243 k-points, light settings) to 15 s (243 k-points, spin-polarised, light settings) on 4 vCPUs, summing to 32 s.", "r²SCAN relaxation (5 atoms, 256 k-points, 4 steps): 13 s on 4 vCPUs (AMD EPYC).", "r²SCAN single point with band energies (5 atoms, 400 k-points, bands at 153 k-points): 14 s on 4 vCPUs (AMD EPYC).", "Together these used 3.9 vCPU-minutes."]}}